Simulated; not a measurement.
{"formula": "AcI2Cl", "space_group": "Cmcm", "property": "electric field gradients and quadrupole couplings", "method": {"name": "r²SCAN+rVV10", "program": "dft", "known_error": "In our tests on 74 crystals, 83 quadrupole couplings of various elements lay typically 10% from the measured ones, and within 25% four times in five, though small ones can be far off."}, "notes": ["The gradients are for atoms at rest. Vzz is the tensor's principal value of largest size. A coupling is the size of eQVzz/h, for the isotope's tabulated quadrupole moment Q (Stone, IAEA, INDC(NDS)-0833, 2021).", "Spin–orbit coupling is left out, which can move the gradients at and beside I. In our tests it moved some heavy elements' by next to nothing, and Bi's in Bi₂Se₃ by over half.", "We haven't compared a gradient at Ac with measurement, so the known error doesn't cover it.", "The remaining notes are on the crystal's structure and ground state.", "The gap of a halide in r²SCAN+rVV10 is typically 25 to 35% too narrow, by our tests.", "With spin–orbit coupling a gap in r²SCAN+rVV10 is usually too narrow, so it needn't be nearer the real one than the gap without."], "caution": "Some of these results are doubtful; see the notes after them.", "structure": {"cell": {"a": 4.454, "b": 13.826, "c": 10.103}, "sites": [["Ac", "4c", 0, 0.2373, 0.25], ["I", "8f", 0, 0.1354, 0.5622], ["Cl", "4c", 0, 0.6037, 0.25]], "relaxed_in": "r²SCAN+rVV10", "starting_structure": "a calculated one from the Alexandria database"}, "values": {"sites": {"Ac": {"Vzz_1e21_V_per_m2": -16.1, "asymmetry": 0.04}, "I": {"Vzz_1e21_V_per_m2": -7.38, "asymmetry": 0.91, "isotope": "127I", "quadrupole_coupling_size_MHz": 123, "highest_NQR_line_MHz": 33.0}, "Cl": {"Vzz_1e21_V_per_m2": -4.87, "asymmetry": 0.3, "Vzz_axis": "along c", "isotope": "35Cl", "quadrupole_coupling_size_MHz": 9.62, "highest_NQR_line_MHz": 4.88}}}, "ground_state": {"method": "r²SCAN+rVV10", "program": "dft", "energy_above_hull_meV_per_atom": 41, "magnetic_order": "none"}, "notes_on_the_results": {"notes": ["By Löwdin's projections, Cl's p orbital along the axis of Vzz holds 1.84 electrons, and the two across it 1.77 each on average. These counts move charge from anions to cations, so they compare only between sites with like neighbours, and to about 0.03 electron. In our tests an imbalance of under 0.2 electron followed the gradient poorly.", "Where the asymmetry is near 1, Vzz's sign and axis say little."]}, "run_times": {"this_property": ["r²SCAN+rVV10 single point with electric field gradients (8 atoms, 144 k-points): 18 s on 4 vCPUs (AMD EPYC).", "r²SCAN+rVV10 single point (8 atoms, 144 k-points): 22 s on 4 vCPUs (AMD EPYC).", "Together these used 2.7 vCPU-minutes."]}}